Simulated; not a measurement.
{"material": "A free film of non-polar orthorhombic (Pbcn) HfO2 with (100) faces, 6 layers of cations thick, at its crystal's own lattice, with 1 × (H2O taken up) on each face of the cell", "series": ["A free film of HfO2 with faces that come from the fluorite cube's {100}, 6 layers of cations thick, at its crystal's own lattice, with 1 × (H2O taken up) on each face of the cell. What changes is the phase and its face.", "A free film of non-polar orthorhombic (Pbcn) HfO2 with (100) faces, 6 layers of cations thick, at its crystal's own lattice, with both faces ended alike. What changes is the ending.", "A free film of a compound in the phase non-polar orthorhombic (Pbcn) with (100) faces, 6 layers of cations thick, at its crystal's own lattice, with 1 × (H2O taken up) on each face of the cell. What changes is the compound.", "A free film of non-polar orthorhombic (Pbcn) HfO2 with (100) faces, 6 layers of cations thick, at its crystal's own lattice, with n × (H2O taken up) on each face of the cell. What changes is the number n."], "method": "Plane-wave PAW DFT in VASP 6.6.1, with static nuclei and a 600 eV cutoff, on a neutral periodic film of Hf12O26H4 with 14 Å of vacuum and a dipole correction. It was cut from the crystal's r²SCAN+rVV10 structure (indexed on a cell of 4.899, 5.708 and 5.204 Å at 90.0°, 90.0° and 90.0°), with a face of 5.204 × 5.708 Å at 90.0°. Energies are on a 2×2 k-mesh that is shifted off Γ. Levels are on a 2×2 one with Γ, which can miss a band's edge, and so are HSE06's energies, as differences from r²SCAN+rVV10's. One-shot HSE06 is HSE06's energy and levels on r²SCAN+rVV10's orbitals, without self-consistency. There is no vibrational energy, substrate or electrode. The learned potential PET-MAD, with an electrostatic term of ours, relaxed 620 arrangements of a face on 2 cuts of the crystal, with the inside held, and then 46 whole films. It also relaxed 10 starts made from the forms that like films take at another thickness or strain, in a smaller cell or in a like compound. With steps from PET-MAD, r²SCAN+rVV10 relaxed 5 structures, and this is the lowest that keeps the phase. The others ended +0.00, +0.56, +0.59 and +0.61 eV from it. No larger cell was searched, and no other phase unless this film or a like one fell into it. Every atom was free, with no symmetry. The other functionals' values are single points on that structure and on its crystal's. By our own marks, a film keeps its phase if at most a twentieth of its middle layers' bonds break, as few are new, and as vectors they lie within 0.35 Å of the crystal's on average. A bond that moves by over 1.2 Å counts as broken.", "known_errors": ["r²SCAN+rVV10's adsorption energies of water, with no vibrations, against 10 heats measured on oxides' powders: 39% off on average (our mark is 25%), and 10 are too large in size; the changes between them are 59% off (mark 50%), and 26 of 33 go the right way. This missed our marks.", "r²SCAN+rVV10's adsorption energies of water and ammonia, with no vibrations, against 6 from thermal desorption off single faces of TiO2 and MgO: 24% off on average (our mark is 25%), and 5 are too large in size; the changes between them are 40% off (mark 50%), and 6 of 6 go the right way. This met our marks.", "r²SCAN+rVV10's surface energies with water, against 7 measured on powders: 62% off on average (our mark is 25%), and 0 are too large in size; the changes between them are 92% off (mark 50%), and 13 of 17 go the right way. This missed our marks.", "The crystals' ionisation energies in HSE06, one-shot or self-consistent, against 9 from photoemission on oxides and GaN: 7% off on average (our mark is 10%), and 3 are too large in size; the changes between them are 71% off (mark 50%), and 24 of 27 go the right way. This missed our marks.", "A search with twice the effort, from another seed, found a lower form, by over 0.02 J/m², in 3 of 34 films with an ending or moved ions that keep their phase. The largest gain was 0.09 J/m², or 8% of their mean surface energy.", "The records give the forms so found, but a film with no such start may have missed as much.", "With hydrogen on the faces, the levels depend on which of several nearly tied arrangements is lowest. In 33 of our first 94 watered films with several forms, those within 0.1 eV of each other differed by over 0.5 eV in the vacuum's step, and by up to 1.9 eV, or 30% of an ionisation energy.", "In PBEsol, Quantum ESPRESSO's energies for each area differ from VASP's by 1.1% on average, in 82 of our bare films.", "On average over the 348 of our bare HfO2 films that had both, one-shot HSE06 differs from self-consistent HSE06 by 0.3% in the energy for each area, +0.05 eV (+0.6%) in the ionisation energy and +0.13 eV (+2.5%) in the gap.", "Another code, our DFT code, with its own PAW files, puts the polar, antipolar and tetragonal crystals' r²SCAN+rVV10 energies over the monoclinic's within 2.1 meV per cation of VASP's, and within 3.5%."], "doubts": ["It was cut through a plane of cations, which left at least one face grooved or stepped, with its outer plane only partly filled. Its layers here are equal groups of cations in order of their heights as cut, and one may span two planes.", "Some of these results are doubtful; see the notes after them."], "thickness_at_the_crystal's_density_nm": 1.47, "r²SCAN+rVV10_phase": "Of the 42 bonds that its middle has as cut, it has broken 0, and it has made 0 new. As vectors they lie 0.04 Å from the crystal's. The coordination there is 5.9. So it keeps its phase.", "energies": {"about": "The film's energy over that of its crystal and the gases, for the area of its two faces, so it's their mean. The cell takes up 2 H2O, as free molecules at 0 K.", "surface_energy_J_per_m2": {"r²SCAN+rVV10": 0.959, "r²SCAN": 0.784, "PBEsol": 0.66, "LDA": 0.702, "one-shot HSE06": 0.688, "HSE06": 0.683, "spread_as_percent_of_the_main_value": 31}, "the_compound's_usual_phase": "monoclinic (P2₁/c)", "the_film's_energy_over_that_phase's_crystal_and_the_gases_meV_per_cation": {"r²SCAN+rVV10": 416.6, "r²SCAN": 334.9, "PBEsol": 337.0, "LDA": 401.8, "one-shot HSE06": 277.9, "HSE06": 276.5}, "its_own_crystal's_part_of_that_meV_per_cation": {"r²SCAN+rVV10": 120.4, "r²SCAN": 92.7, "PBEsol": 133.1, "LDA": 184.9, "one-shot HSE06": 65.4, "HSE06": 65.5}, "coverage": "3.37 × (H2O taken up) per nm²", "energy_of_the_change_from_the_bare_film_eV": {"for": "each (H2O taken up)", "r²SCAN+rVV10": -2.574, "r²SCAN": -2.47, "PBEsol": -2.357, "LDA": -2.64, "one-shot HSE06": -2.338, "HSE06": -2.332, "methods_agree_on_the_sign": "yes"}}, "r²SCAN+rVV10_stress": {"about": "The film's stress beyond its crystal's, as the mean of its two faces. It's positive where a face would shrink, and x is along the cell's first axis.", "surface_stress_N_per_m": {"xx": -1.27, "yy": 0.57, "xy": -0.89}}, "levels_eV": {"the_top's_vacuum_over_the_bottom's": {"r²SCAN+rVV10": 0.0, "r²SCAN": 0.0, "PBEsol": 0.0, "LDA": 0.0, "HSE06": 0.0}, "about_the_edges": "Against the vacuum beside each face. The film's own edges are its last filled and first empty levels, wherever in the film they lie. The crystal's edges are those of the bulk, placed by the mean potential at the middle layers' cations, so they leave out surface states and confinement.", "the_film's_own_edges": {"r²SCAN+rVV10": {"top": {"ionisation_energy": 6.66, "electron_affinity": 1.29}, "bottom": {"ionisation_energy": 6.66, "electron_affinity": 1.29}, "gap": 5.37}, "one-shot HSE06": {"top": {"ionisation_energy": 7.42, "electron_affinity": 0.81}, "bottom": {"ionisation_energy": 7.42, "electron_affinity": 0.81}, "gap": 6.61}, "HSE06": {"top": {"ionisation_energy": 7.45, "electron_affinity": 0.95}, "bottom": {"ionisation_energy": 7.45, "electron_affinity": 0.95}, "gap": 6.49}}, "the_crystal's_edges": {"r²SCAN+rVV10": {"top": {"ionisation_energy": 6.75, "electron_affinity": 1.37}, "bottom": {"ionisation_energy": 6.76, "electron_affinity": 1.37}, "gap": 5.38}, "one-shot HSE06": {"top": {"ionisation_energy": 7.49, "electron_affinity": 0.9}, "bottom": {"ionisation_energy": 7.49, "electron_affinity": 0.9}, "gap": 6.59}, "HSE06": {"top": {"ionisation_energy": 7.53, "electron_affinity": 1.05}, "bottom": {"ionisation_energy": 7.53, "electron_affinity": 1.05}, "gap": 6.48}}, "change_in_the_crystal's_ionisation_energy_from_the_bare_film_as_the_faces'_mean": {"r²SCAN+rVV10": -1.38, "one-shot HSE06": -1.38, "HSE06": -1.34, "methods_agree_on_the_sign": "yes"}}, "r²SCAN+rVV10_structure": {"about": "Coordinations are Hoppe's effective ones, with their weighted bond lengths. An anion's charge is Bader's, with its hydrogens'. A face's anions are those down to 1.2 Å under its outer layer of cations.", "space_group_within_0.05_A": "P-1", "its_cut_leaves_two_like_faces": true, "the_crystal": {"coordination": 5.9, "bond_A": 2.081, "bader_charge_e": 2.67, "anions": ["8 O on 3 cations at 2.09 Å, -1.33 e"]}, "layers_of_cations_from_the_top": {"coordination": [5.3, 5.9, 5.9, 5.9, 5.9, 5.3], "bond_A": [2.043, 2.087, 2.082, 2.082, 2.087, 2.044], "bader_charge_e": [2.61, 2.66, 2.67, 2.67, 2.66, 2.61]}, "each_face's_anions_and_any_foreign_ones_inside": {"top": ["1 O on 2 cations at 2.00 Å, -1.28 e", "2 O on 3 cations at 2.08 Å, -1.29 e", "1 OH on 1 cation at 1.93 Å, -0.65 e", "1 OH on 2 cations at 2.12 Å, -0.68 e"], "bottom": ["1 O on 2 cations at 2.00 Å, -1.28 e", "2 O on 3 cations at 2.08 Å, -1.29 e", "1 OH on 1 cation at 1.93 Å, -0.65 e", "1 OH on 2 cations at 2.12 Å, -0.68 e"]}, "cell_A": [[5.204, 0.0, 0.0], [0.0, 5.708, 0.0], [0.0, 0.0, 33.4]], "fractional_positions": {"H": "0.4235 0.7891 0.7905; 0.9220 0.0578 0.6921; 0.0776 0.9423 0.3079; 0.5769 0.2118 0.2095", "O": "0.3261 0.7570 0.7669; 0.1112 0.0711 0.6904; 0.5144 0.4772 0.6858; 0.6118 0.9330 0.6821; 0.0469 0.5900 0.6813; 0.9165 0.3757 0.6169; 0.4152 0.5971 0.6126; 0.4186 0.1065 0.6067; 0.9224 0.8891 0.6054; 0.5770 0.8958 0.5401; 0.0747 0.1060 0.5400; 0.0748 0.6034 0.5335; 0.5776 0.3943 0.5331; 0.4218 0.6058 0.4669; 0.9247 0.3966 0.4665; 0.4225 0.1042 0.4600; 0.9248 0.8940 0.4600; 0.0772 0.1111 0.3946; 0.5809 0.8936 0.3932; 0.5844 0.4030 0.3874; 0.0831 0.6244 0.3831; 0.9527 0.4102 0.3188; 0.3877 0.0672 0.3178; 0.4853 0.5229 0.3142; 0.8884 0.9291 0.3097; 0.6746 0.2430 0.2331", "Hf": "0.3272 0.7711 0.7090; 0.2535 0.3193 0.6492; 0.7483 0.6760 0.6456; 0.7478 0.1772 0.5737; 0.2505 0.8222 0.5729; 0.2496 0.3215 0.5002; 0.7498 0.6786 0.4998; 0.7490 0.1778 0.4271; 0.2517 0.8229 0.4263; 0.2514 0.3241 0.3544; 0.7461 0.6808 0.3508; 0.6726 0.2290 0.2910"}}, "notes_on_the_results": {"doubts": ["It lies on another cut of the crystal than the one that breaks the fewest bonds, on which it ended higher or left its phase. Like films may lie on either cut, and a difference between them can be mainly due to that.", "The bare film that its change counts from lies on another cut of the crystal, so that change includes rearranging the film from one cut to the other.", "The bare film that its change counts from is only metastable, 0.37 J/m² over one that has left the phase, in r²SCAN+rVV10."]}, "run_times": ["a crystal's r²SCAN+rVV10 relaxation in VASP, with steps from PET-MAD, 2 runs (12 atoms): 415 to 473 s each on 16 vCPUs (AMD EPYC).", "a search of the faces with the learned potential PET-MAD, 6 runs (36 to 42 atoms): 114 to 333 s each on 16 vCPUs (AMD EPYC).", "a film's r²SCAN+rVV10 relaxation in VASP, with steps from PET-MAD, 9 runs (36 to 42 atoms): 403 to 1,170 s each on 16 vCPUs (AMD EPYC, Intel Xeon).", "relaxations with the learned potential PET-MAD, 7 runs (36 to 42 atoms): 17 to 84 s each on 8 vCPUs (AMD EPYC, Intel Xeon).", "a film's single points in VASP, in r²SCAN+rVV10, r²SCAN, PBEsol and the LDA, with Bader's charges by critic2, 2 runs (36 to 42 atoms): 642 to 796 s each on 16 vCPUs (AMD EPYC).", "a film's one-shot HSE06 single point in VASP, after one in r²SCAN+rVV10, 2 runs (36 to 42 atoms): 400 to 655 s each on 16 vCPUs (AMD EPYC).", "a film's HSE06 single point in VASP, after one in r²SCAN+rVV10, 2 runs (36 to 42 atoms): 1,228 to 1,575 s each on 32 vCPUs (AMD EPYC, Intel Xeon).", "a crystal's single points in VASP, in r²SCAN+rVV10, r²SCAN, PBEsol and the LDA, with Bader's charges by critic2 (12 atoms): 166 s on 8 vCPUs (AMD EPYC).", "a crystal's one-shot HSE06 single point in VASP, after one in r²SCAN+rVV10, 3 runs (12 atoms): 105 to 192 s each on 8 vCPUs (AMD EPYC).", "a crystal's HSE06 single point in VASP, after one in r²SCAN+rVV10 (12 atoms): 637 s on 16 vCPUs (AMD EPYC).", "a crystal's single points in VASP, in r²SCAN+rVV10, r²SCAN, PBEsol and the LDA, with Bader's charges by critic2, 2 runs (12 atoms): 176 to 228 s each on 16 vCPUs (AMD EPYC).", "a crystal's HSE06 single point in VASP, after one in r²SCAN+rVV10, 2 runs (12 atoms): 583 to 905 s each on 32 vCPUs (AMD EPYC).", "a molecule's r²SCAN+rVV10 relaxation in VASP, and its single points in the other functionals (3 atoms): 457 s on 16 vCPUs (AMD EPYC)."]}